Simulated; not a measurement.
{"formula": "AgAlSi3O8", "space_group": "P-1", "property": "band gap's change with temperature", "method": {"name": "the non-adiabatic theory of Allen, Heine and Cardona, with r²SCAN's electrons and harmonic phonons from displaced atoms in a supercell", "program": "VASP 6.6.1, with our DFT code for the Born charges and the electronic permittivity; UPET 0.3.1 for the learned potentials; phonopy 4.13.0 to test the phonons; and our own scripts for the force constants, the longest polar waves and Fröhlich's estimate", "known_error": "In our tests on tetrahedral group IV, III–V and II–VI semiconductors, 12 slopes near 300 K were typically 12% off measurement, mostly too gentle, and 15 zero-point shifts 40% off (most against the values in Miglio et al., arXiv:2011.12765), mostly too large in size, but other crystals may err far more: in LiH the method missed nearly all of the gap's measured fall from 0 to 300 K."}, "notes": ["Each shift, and each change of the cell, is from the static crystal, whose atoms are at rest. A band edge's shift is positive upward in energy. The edges' wave vectors are the ground state's, and a real or warm crystal may order its valleys otherwise. Excitons, spin–orbit coupling and the phonons' anharmonicity are left out.", "The phonons were calculated in one supercell, of 104 atoms and with one wave vector for its electrons, and interpolated to a mesh of 12×10×10, with a correction for longer polar waves.", "A broadening of the levels by 20 meV leaves the polar phonons' part of the slope unsure by about 20%, and usually too steep.", "The real gap of some compounds of Ag widens with warming. If this is such a crystal, even the slope's sign may be wrong. After our tests, and with our DFT code, this method gave PbTe +0.03 meV/K in all and −0.08 at a fixed lattice, against a measured +0.3 to +0.5 (quoted in arXiv:1809.02643).", "Fröhlich's binding, αħω, is what the field of the polar phonons alone would give a carrier at its band edge, and is only for comparison. Its mass is the square of the mean of √m over directions and over the edge's bands, a polar phonon's energy from the edge.", "A band edge's k is in the reciprocal vectors of the cell that is given.", "The remaining notes are on the crystal's structure and ground state.", "r²SCAN puts Cu's and Ag's filled d levels too high, so such a compound's gap is typically 0.8 to 1.5 eV too narrow, and can close."], "caution": "Some of these results are doubtful; see the notes after them.", "structure": {"cell": {"a": 7.18, "b": 7.504, "c": 7.762, "alpha": 114.36, "beta": 108.44, "gamma": 99.65}, "sites": [["Ag", "2i", 0.1583, 0.2852, 0.2653], ["Al", "2i", 0.2044, 0.8412, 0.1758], ["Si", "2i", 0.24, 0.1877, 0.8182], ["Si", "2i", 0.3094, 0.5874, 0.8043], ["Si", "2i", 0.3629, 0.8064, 0.5649], ["O", "2i", 0.0379, 0.1293, 0.8571], ["O", "2i", 0.1804, 0.703, 0.9202], ["O", "2i", 0.2264, 0.339, 0.7166], ["O", "2i", 0.262, 0.9798, 0.6606], ["O", "2i", 0.2812, 0.7174, 0.3182], ["O", "2i", 0.2783, 0.6095, 0.5969], ["O", "2i", 0.3855, 0.0952, 0.3071], ["O", "2i", 0.4433, 0.3113, 0.0425]], "relaxed_in": "r²SCAN", "starting_structure": "a calculated one from the Materials Project"}, "values": {"slope_at_300_K_meV_per_K": null, "zero_point_shift_meV": null, "shift_at_300_K_meV": null, "change_from_0_to_300_K_meV": null, "band_gap_at_300_K_in_r²SCAN_eV": null, "by_vibrations_at_a_fixed_lattice": {"slope_at_300_K_meV_per_K": -1.4, "zero_point_shift_meV": -769, "shift_at_300_K_meV": -1068}, "valence_edge_at_a_fixed_lattice": {"at": "the zone-boundary point k = (0.5, 0, 0)", "slope_at_300_K_meV_per_K": 1.08, "zero_point_shift_meV": 572, "shift_at_300_K_meV": 810}, "conduction_edge_at_a_fixed_lattice": {"at": "Γ", "slope_at_300_K_meV_per_K": -0.32, "zero_point_shift_meV": -197, "shift_at_300_K_meV": -258}, "frohlich_coupling": {"hole": 17, "electron": 3.0}, "frohlich_binding_meV": {"hole": 855, "electron": 155}, "frohlich_mass_m_e": {"hole": 16, "electron": 0.54}, "mean_electronic_permittivity": 2.6, "mean_static_permittivity": 6.1, "mean_polar_phonon_meV": 51, "mean_phonon_meV": 63, "rms_displacement_along_one_axis_pm": {"O": {"0 K": 6.2, "300 K": 11.8}, "Al": {"0 K": 4.5, "300 K": 8.4}, "Si": {"0 K": 4.3, "300 K": 8.2}, "Ag": {"0 K": 5.4, "300 K": 17.2}}}, "ground_state": {"method": "r²SCAN", "program": "our DFT code", "energy_above_hull_meV_per_atom": 16, "band_gap_eV": 3.47, "magnetic_order": "none"}, "notes_on_the_results": {"notes": ["Relaxed again for the vibrations, in the same cell, the atoms move by up to 0.02 Å.", "The thermal expansion is left out, since in the learned potential PET-OMAD, which relaxes the structure in place of DFT, some modes change so steeply with strain that the approximation fails by 300 K, as it does near a soft mode or in a very anharmonic crystal.", "Taken at face value it gives a mean linear coefficient of 13.8 × 10⁻⁶/K.", "Without the expansion there are no totals, and the values at a fixed lattice aren't those of a real crystal.", "Halving that mesh moves the shifts at 0 and 300 K by 24 and 9 meV, and the slope by 0.06 meV/K.", "A hole couples so strongly that it may well trap itself, which this theory leaves out.", "In VASP's runs for the vibrations, the gap between the wave vectors of the ground state's edges is 3.41 eV before any shift."]}, "run_times": {"this_property": ["Our DFT code, r²SCAN single point (26 atoms, 36 k-points): 5 s on 16 vCPUs (AMD EPYC).", "Our DFT code, r²SCAN DFPT permittivity and Born charges with their ground state (26 atoms, 36 k-points, further k-points of its own for the field's response): 21 s on 16 vCPUs (AMD EPYC).", "The learned potential PET-OMAD, relaxation, and quasi-harmonic phonons in supercells (26-atom unit cell): 4.9 min on 16 vCPUs (AMD EPYC)."]}}